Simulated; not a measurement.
{"material": "amorphous SiO₂/largely crystalline HfO₂ with an oxide layer of 75% Ga and 25% Mo", "family": "dipole layers between amorphous silica and largely crystalline hafnia", "design": {"dopant": "Mo", "codopant": "Ga", "share": 75}, "added_cations_1e14_per_cm2": {"Ga": 5.44, "Mo": 1.81}, "method": "Learned potentials made this structure. NEP89 quenched the two films, and PET-MAD relaxed them, and then, with every mass set to 25 u, melted the middle of the stack at 5000 K, held it at 3200 K for 4.5 ps, cooled it to 1400 K in 9 ps and then to 100 K, and relaxed it. r²SCAN at 500 eV (PAW, Γ point, dipole correction) then relaxed it for up to 12 steps, towards 0.12 eV/Å. Atoms tagged 0 stayed where the potentials put them, and those tagged 2 moved as one body. The undoped stacks' and crystalline oxides' values were calculated beforehand in the DFT code, with the same PAW files. A threshold shift is the vacuum step of a blank, which is the same stack with a layer of HfO₂, less this stack's.", "check_against_measurements": "This method missed its check: for six elements, differences between mean shifts were 0.32 V off, where 0.25 was allowed and predicting no change gives 0.44. That supports a large change's direction, and not its size. The other quantities are unchecked. No measured shift was compared for Ga. No measured shift was compared for Mo.", "limits": "There is no silicon channel, gate metal or fixed charge, and the layer was put at the interface by hand. The potentials have no explicit long-range electrostatics. PET-MAD's energies favour large dipoles more than r²SCAN's do, so it probably exaggerates differences between layers. The slab's free faces can set its gap. The melt's height is fixed by an assumed volume for each oxide, which the added thickness mostly repeats.", "note": "This is one small glass. Its step scatters from glass to glass by 0.6 to 1.2 V, depending on the layer, so only the mean of many is a prediction. A state's shares are as the DFT code divides it among the atoms, and another division would give other shares.", "zero_of_the_shifts": "The blank only adds HfO₂ to HfO₂, which should shift nothing, yet its vacuum step lies 0.26 ± 0.05 V from that of the stack with no layer, for an unknown cause. So the zero of these shifts is unsure by about that much, and those from the blank were mostly more negative than the measured ones.", "threshold_shift_of_all_cells_V": {"mean": 0.204, "standard_error": 0.068, "cells": 126, "mean_from_the_stack_with_no_layer": 0.467}, "r2SCAN": {"vacuum_step_hafnia_less_silica_eV": -1.802, "slab_gap_eV": 2.545, "highest_filled_state_shares": {"Si": 0.0, "O": 0.96, "Hf": 0.04, "Ga": 0.0, "Mo": 0.0}, "lowest_empty_state_shares": {"Si": 0.0, "O": 0.36, "Hf": 0.06, "Ga": 0.0, "Mo": 0.57}, "threshold_shift_V": 0.186, "largest_force_left_eV_per_angstrom": 0.069, "dopants": {"Ga": {"effective_coordination_number": 3.98, "oxygen_bond_angstrom": 1.847, "share_of_its_oxygens_on_Si": 0.44, "share_of_its_oxygens_on_Hf": 0.39}, "Mo": {"effective_coordination_number": 4.38, "oxygen_bond_angstrom": 1.822, "share_of_its_oxygens_on_Si": 0.0, "share_of_its_oxygens_on_Hf": 0.7}}, "Si_O_Si_bridges": 43, "oxygens_on_one_Si": 10, "O_O_bonds": 0}, "structure_from_the_learned_potentials": {"cell_angstrom": [10.5, 10.5, 29.0], "elements": "Si O Si O O O O O O Si O O O O Si Si O Si O Si O O O O Si O Si Si O O Si O O Si Si Si O O O Si O Si O O O Si Si Si Si O O O O O O O O O O O Si Si O O Si O O Si O O O O Hf O O O O O O O O O O O Hf Hf Hf O Hf O O O O O Hf Hf O O Hf O Hf O O O Hf O O O O Hf Hf O O Hf O O O O Hf Hf O O Hf Hf O O Hf O O Hf O O O Hf Hf O O O Hf O Hf O Hf O O Ga O Ga Ga Mo O O O Ga O Ga O Ga O O Mo O O O O O O", "tags": "11101010110010101110000110000110000010011010110111100110111000100001110011112122211211121222111221212222121122212221211121121112211112211221222211111111111111111111111", "positions_angstrom": [[6.479, 6.768, 11.05], [10.358, 0.796, 10.154], [3.815, 10.066, 11.318], [9.895, 1.526, 6.147], [6.253, 2.86, 12.23], [2.95, 8.216, 5.425], [2.806, 9.066, 14.689], [3.954, 6.67, 8.85], [8.557, 1.744, 11.827], [9.061, 0.415, 11.043], [7.539, 0.433, 5.379], [5.524, 9.154, 5.35], [1.396, 7.856, 11.7], [8.316, 4.594, 7.791], [6.719, 8.153, 15.323], [4.426, 3.384, 8.673], [4.139, 8.966, 12.502], [7.223, 4.483, 8.977], [1.748, 2.426, 10.545], [0.412, 2.685, 6.69], [1.203, 8.597, 7.336], [1.874, 0.763, 8.315], [1.94, 2.366, 6.274], [7.074, 5.779, 9.909], [9.04, 5.87, 12.329], [10.326, 4.081, 6.125], [7.068, 9.426, 5.82], [8.041, 10.284, 8.42], [0.317, 2.795, 8.319], [5.839, 7.976, 10.067], [2.162, 1.905, 12.034], [9.375, 7.399, 7.371], [2.1, 6.208, 6.92], [9.219, 7.242, 5.753], [4.06, 9.236, 6.08], [2.875, 1.327, 7.125], [4.991, 3.168, 17.532], [3.12, 4.274, 8.345], [8.546, 5.795, 5.428], [7.738, 3.112, 11.601], [4.963, 0.58, 14.864], [1.636, 7.568, 6.147], [7.82, 6.963, 12.029], [5.764, 4.244, 8.32], [7.654, 3.294, 9.993], [4.911, 2.28, 11.589], [8.265, 1.59, 6.256], [4.499, 8.176, 9.101], [0.677, 6.991, 10.555], [4.592, 3.002, 10.204], [7.897, 10.327, 10.024], [0.289, 7.352, 5.22], [3.415, 0.221, 6.081], [10.092, 5.938, 11.103], [3.59, 9.214, 9.985], [9.588, 9.929, 8.084], [1.658, 4.523, 15.395], [5.003, 0.665, 11.306], [9.36, 9.851, 12.208], [7.849, 1.303, 7.834], [10.303, 8.498, 8.134], [2.657, 5.803, 8.394], [1.58, 6.09, 9.554], [7.112, 9.356, 7.452], [8.732, 4.411, 6.247], [4.313, 8.902, 7.631], [8.168, 8.371, 5.219], [0.933, 1.676, 9.335], [2.442, 0.288, 11.828], [10.421, 8.108, 9.668], [4.19, 2.051, 7.77], [7.878, 3.098, 5.754], [9.437, 1.48, 19.638], [8.887, 0.949, 14.85], [3.087, 6.668, 17.155], [2.74, 6.44, 13.612], [0.664, 4.153, 23.78], [7.722, 5.723, 20.088], [4.166, 4.154, 23.78], [0.665, 9.403, 23.781], [9.417, 1.744, 21.771], [0.849, 7.318, 15.666], [4.052, 6.064, 20.059], [7.665, 9.402, 23.78], [9.573, 5.212, 19.314], [2.258, 3.326, 19.856], [5.913, 6.585, 19.615], [4.167, 9.402, 23.78], [7.084, 9.703, 18.359], [5.916, 9.72, 21.961], [5.914, 1.746, 21.771], [9.417, 9.719, 21.96], [10.217, 3.254, 19.341], [6.444, 9.17, 16.54], [2.288, 8.456, 16.586], [2.415, 8.252, 23.351], [4.162, 6.962, 23.718], [6.917, 9.124, 13.984], [9.416, 3.002, 23.353], [0.937, 5.308, 20.222], [4.166, 5.587, 22.25], [7.668, 4.153, 23.781], [7.668, 6.961, 23.721], [4.167, 1.712, 23.727], [2.251, 6.492, 19.101], [2.415, 4.471, 21.962], [8.658, 8.546, 18.114], [2.197, 8.475, 18.816], [9.417, 4.466, 21.958], [5.916, 3.002, 23.354], [9.417, 8.251, 23.352], [7.302, 3.029, 18.965], [0.666, 6.96, 23.725], [4.167, 0.34, 22.255], [2.41, 6.998, 21.767], [4.727, 4.955, 15.041], [0.667, 1.712, 23.726], [8.572, 4.98, 17.541], [3.625, 4.545, 16.572], [4.425, 1.244, 16.584], [2.418, 1.75, 21.772], [7.626, 0.542, 20.062], [9.534, 7.559, 16.678], [2.416, 3.004, 23.355], [4.204, 0.407, 20.143], [0.57, 0.403, 20.065], [2.491, 10.455, 19.226], [5.917, 4.47, 21.962], [5.917, 6.995, 21.769], [5.58, 2.002, 19.666], [5.918, 8.44, 19.247], [2.326, 1.824, 18.626], [7.134, 3.343, 15.966], [7.667, 0.337, 22.253], [0.665, 5.589, 22.251], [0.668, 1.588, 16.014], [4.182, 3.258, 20.188], [7.666, 1.711, 23.723], [0.667, 0.339, 22.254], [0.11, 6.541, 18.213], [7.668, 5.586, 22.251], [9.419, 6.995, 21.769], [5.916, 8.252, 23.35], [2.417, 9.723, 21.963], [1.152, 2.244, 13.23], [4.712, 9.445, 14.229], [9.434, 9.186, 15.284], [4.632, 6.135, 13.719], [2.456, 8.178, 13.07], [6.957, 4.086, 17.46], [0.538, 9.555, 17.012], [3.259, 10.233, 17.257], [9.922, 6.07, 13.676], [8.535, 9.908, 13.78], [7.838, 7.065, 15.674], [1.081, 5.954, 14.432], [8.384, 4.375, 12.348], [1.634, 2.762, 14.884], [5.87, 5.574, 17.78], [8.938, 0.806, 17.706], [9.912, 0.373, 16.224], [5.316, 6.221, 12.041], [2.482, 4.554, 18.346], [3.596, 2.553, 12.496], [5.821, 0.82, 18.027], [3.183, 2.626, 15.842], [5.2, 7.661, 14.82]]}, "structure_after_r2SCAN": {"cell_angstrom": [10.5, 10.5, 29.0], "elements": "Si O Si O O O O O O Si O O O O Si Si O Si O Si O O O O Si O Si Si O O Si O O Si Si Si O O O Si O Si O O O Si Si Si Si O O O O O O O O O O O Si Si O O Si O O Si O O O O Hf O O O O O O O O O O O Hf Hf Hf O Hf O O O O O Hf Hf O O Hf O Hf O O O Hf O O O O Hf Hf O O Hf O O O O Hf Hf O O Hf Hf O O Hf O O Hf O O O Hf Hf O O O Hf O Hf O Hf O O Ga O Ga Ga Mo O O O Ga O Ga O Ga O O Mo O O O O O O", "tags": "11101010110010101110000110000110000010011010110111100110111000100001110011112122211211121222111221212222121122212221211121121112211112211221222211111111111111111111111", "positions_angstrom": [[6.422, 6.704, 11.007], [10.339, 0.784, 10.146], [3.743, 10.003, 11.291], [9.895, 1.526, 6.147], [6.202, 2.766, 12.226], [2.95, 8.216, 5.425], [2.798, 8.786, 14.619], [3.954, 6.67, 8.85], [8.527, 1.701, 11.815], [9.042, 0.385, 11.023], [7.539, 0.433, 5.379], [5.524, 9.154, 5.35], [1.265, 7.77, 11.712], [8.316, 4.594, 7.791], [6.583, 7.816, 15.16], [4.426, 3.384, 8.673], [4.064, 8.826, 12.398], [7.222, 4.47, 8.965], [1.74, 2.398, 10.526], [0.412, 2.685, 6.69], [1.203, 8.597, 7.336], [1.874, 0.763, 8.315], [1.94, 2.366, 6.274], [7.097, 5.801, 9.846], [8.958, 5.799, 12.27], [10.326, 4.081, 6.125], [7.068, 9.426, 5.82], [8.041, 10.284, 8.42], [0.317, 2.795, 8.319], [5.791, 7.962, 10.089], [2.111, 1.84, 12.008], [9.375, 7.399, 7.371], [2.1, 6.208, 6.92], [9.219, 7.242, 5.753], [4.06, 9.236, 6.08], [2.875, 1.327, 7.125], [4.694, 2.758, 17.555], [3.12, 4.274, 8.345], [8.546, 5.795, 5.428], [7.676, 3.044, 11.586], [4.83, 0.352, 14.713], [1.636, 7.568, 6.147], [7.741, 6.902, 12.02], [5.764, 4.244, 8.32], [7.602, 3.272, 9.987], [4.853, 2.212, 11.574], [8.265, 1.59, 6.256], [4.475, 8.175, 9.092], [0.601, 6.926, 10.524], [4.576, 2.97, 10.199], [7.864, 10.318, 10.014], [0.289, 7.352, 5.22], [3.415, 0.221, 6.081], [9.993, 5.868, 11.027], [3.514, 9.188, 9.939], [9.588, 9.929, 8.084], [1.514, 4.348, 15.316], [4.934, 0.596, 11.289], [9.315, 9.773, 12.146], [7.849, 1.303, 7.834], [10.303, 8.498, 8.134], [2.657, 5.803, 8.394], [1.564, 6.064, 9.55], [7.112, 9.356, 7.452], [8.732, 4.411, 6.247], [4.313, 8.902, 7.631], [8.168, 8.371, 5.219], [0.918, 1.663, 9.322], [2.385, 0.226, 11.81], [10.39, 8.084, 9.66], [4.19, 2.051, 7.77], [7.878, 3.098, 5.754], [9.038, 1.165, 19.486], [8.594, 0.693, 14.771], [2.934, 6.394, 17.071], [2.652, 6.187, 13.437], [0.262, 3.768, 23.606], [7.331, 5.34, 19.901], [3.764, 3.768, 23.606], [0.263, 9.017, 23.606], [9.015, 1.359, 21.597], [0.761, 7.108, 15.558], [3.669, 5.691, 19.906], [7.264, 9.016, 23.606], [9.216, 4.888, 19.146], [1.863, 3.022, 19.675], [5.532, 6.189, 19.437], [3.765, 9.017, 23.606], [6.821, 9.334, 18.206], [5.514, 9.334, 21.786], [5.512, 1.361, 21.597], [9.015, 9.334, 21.786], [9.839, 2.942, 19.213], [6.207, 8.808, 16.37], [2.175, 8.198, 16.473], [2.013, 7.866, 23.177], [3.76, 6.576, 23.544], [6.771, 8.867, 13.866], [9.015, 2.617, 23.179], [0.572, 4.984, 20.048], [3.764, 5.202, 22.076], [7.266, 3.767, 23.607], [7.266, 6.575, 23.547], [3.765, 1.327, 23.553], [1.898, 6.169, 18.934], [2.014, 4.086, 21.788], [8.461, 8.279, 17.92], [1.874, 8.155, 18.646], [9.015, 4.081, 21.784], [5.514, 2.616, 23.18], [9.015, 7.866, 23.177], [6.995, 2.6, 18.915], [0.264, 6.575, 23.55], [3.765, -0.045, 22.081], [2.008, 6.612, 21.592], [4.512, 4.629, 14.91], [0.265, 1.326, 23.552], [8.236, 4.484, 17.403], [3.474, 4.307, 16.511], [4.217, 0.939, 16.426], [2.016, 1.364, 21.598], [7.283, 0.117, 19.912], [9.408, 7.355, 16.493], [2.014, 2.618, 23.181], [3.793, 0.06, 19.96], [0.146, 0.039, 19.913], [2.062, 10.158, 19.054], [5.515, 4.084, 21.788], [5.515, 6.61, 21.594], [5.173, 1.625, 19.501], [5.659, 8.026, 19.044], [1.829, 1.513, 18.479], [6.745, 2.762, 15.934], [7.265, -0.048, 22.079], [0.264, 5.204, 22.076], [0.377, 1.432, 15.89], [3.77, 2.882, 20.054], [7.264, 1.325, 23.548], [0.266, -0.046, 22.08], [-0.22, 6.176, 18.009], [7.266, 5.201, 22.077], [9.017, 6.609, 21.594], [5.514, 7.867, 23.176], [2.015, 9.338, 21.789], [1.043, 2.142, 13.157], [4.701, 9.188, 14.121], [9.317, 8.966, 15.108], [4.523, 5.799, 13.57], [2.446, 7.962, 12.984], [6.643, 3.615, 17.378], [0.361, 9.363, 16.868], [3.008, 9.999, 17.152], [9.845, 5.976, 13.611], [8.378, 9.683, 13.642], [7.737, 6.775, 15.518], [1.012, 5.76, 14.3], [8.294, 4.318, 12.333], [1.436, 2.583, 14.85], [5.497, 5.118, 17.619], [8.65, 0.505, 17.556], [9.692, 0.15, 16.098], [5.262, 6.026, 11.922], [2.146, 4.246, 18.16], [3.538, 2.491, 12.482], [5.545, 0.423, 17.885], [2.981, 2.373, 15.786], [5.108, 7.309, 14.62]]}, "run_times": ["melt and quench of 2 cells with the learned potential PET-MAD, 64 runs (167 atoms): 2,276 to 6,122 s each on 4 vCPUs (AMD EPYC, Intel Xeon).", "r²SCAN relaxation, 128 runs (167 atoms): 87 to 890 s each on 16 vCPUs (AMD EPYC, Intel Xeon).", "HSE06 single point, 4 runs (167 atoms): 673 to 1,024 s each on 16 vCPUs (AMD EPYC, Intel Xeon)."]}